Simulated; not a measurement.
{"formula": "La2PtCu3Sn4", "space_group": "P-4m2", "property": "relaxed structure and formation energy", "method": {"name": "r²SCAN", "program": "dft", "known_error": "On alloys and other crystals with few anions or none in our tests, it missed measured formation enthalpies by 0.05 eV per atom and volumes by 1.5% on average. Its competing phases and elements may have used any of our builds. Put on one zero, their energies agreed within 0.13 meV per atom in nine of ten, but about one magnetic run in fifty ended in another state."}, "notes": ["A learned potential took the relaxation's first steps, and DFT finished it. No distortion of lower symmetry was looked for, except any that an order of spins or orbitals brings, so the crystal may be unstable against one.", "The values with spin–orbit coupling rest on a further run, with no atom moved. All the others leave it out.", "The hull is built from a list of measured and predicted phases of these elements, in the same method. Most of those were relaxed by a learned potential and then loosely by DFT, which in a few left the potential's cell as it was.", "In our tests the cohesive energies of 22 transition metals missed by 0.4 eV per atom on average, and a compound carries its elements' errors in proportion.", "The states at the Fermi level are averaged over about 0.1 eV.", "A label such as Cu1 counts that element's sites, in the structure's order.", "The formation energy is relative to double hcp La, fcc Pt, fcc Cu and grey Sn.", "Our list of phases has no other structure of this formula, so none was compared.", "r²SCAN puts grey tin, the reference for Sn, about 0.1 eV per atom too far below white tin, the metal (against the real difference in Mehl et al., arXiv:2010.07168). So a metal's formation energy can be about 0.1 eV too high for each Sn atom, as our fit to measured intermetallics also finds, with a wide scatter. That changes its energy above the hull only where elemental Sn is a competing phase."], "structure": {"cell": {"a": 4.554, "c": 10.535}, "sites": [["La", "2g", 0, 0.5, 0.2402], ["Pt", "1a", 0, 0, 0], ["Cu", "1b", 0.5, 0.5, 0], ["Cu", "2g", 0, 0.5, 0.6296], ["Sn", "1c", 0.5, 0.5, 0.5], ["Sn", "1d", 0, 0, 0.5], ["Sn", "2g", 0, 0.5, 0.8713]], "relaxed_in": "r²SCAN", "before_relaxation": {"source": "a calculated one from the Alexandria database", "space_group": "P-4m2", "cell": {"a": 4.568, "c": 10.687}, "sites": [["La", "2g", 0, 0.5, 0.2392], ["Pt", "1a", 0, 0, 0], ["Cu", "1b", 0.5, 0.5, 0], ["Cu", "2g", 0, 0.5, 0.631], ["Sn", "1c", 0.5, 0.5, 0.5], ["Sn", "1d", 0, 0, 0.5], ["Sn", "2g", 0, 0.5, 0.8701]]}}, "values": {"formation_energy_eV_per_atom": -0.603, "energy_above_hull_meV_per_atom": 32, "cohesive_energy_eV_per_atom": 4.43, "band_gap_eV": 0.0, "states_at_fermi_level_per_eV_per_atom": 0.41, "unenhanced_sommerfeld_coefficient_mJ_per_K2_per_mol_of_atoms": 0.96, "density_g_per_cm3": 8.65, "volume_Å3_per_atom": 21.85, "magnetic_order": "none", "formation_energy_with_spin_orbit_eV_per_atom": -0.597, "band_gap_with_spin_orbit_eV": 0.0, "states_at_fermi_level_with_spin_orbit_per_eV_per_atom": 0.41, "dimensions_of_bonding": 3, "is_polar": false, "nearest_neighbours_Å": {"Cu–Sn": 2.55, "Pt–Sn": 2.65, "La–Pt": 3.4}, "neighbours": {"La": "2 Pt at 3.40 Å, 6 Cu (2 at 3.40 and 4 at 3.50 Å) and 8 Sn (4 at 3.43 and 4 at 3.56 Å) [1 more Sn at 3.89 Å]", "Pt": "4 Sn at 2.65 Å, 4 Cu at 3.22 Å and 4 La at 3.40 Å", "Cu1": "4 Sn at 2.65 Å, 4 Pt at 3.22 Å and 4 La at 3.40 Å", "Cu2": "5 Sn (1 at 2.55 and 4 at 2.65 Å) and 4 La at 3.50 Å", "Sn1 and Sn2": "4 Cu at 2.65 Å, 4 Sn at 3.22 Å and 4 La at 3.56 Å [distorted cuboctahedron]", "Sn3": "3 Cu (1 at 2.55 and 2 at 2.65 Å), 2 Pt at 2.65 Å and 4 La at 3.43 Å [1 more La at 3.89 Å]"}, "lowest_mixture_of_other_formulas": [{"formula": "LaCu2Sn2", "space_group": "P4/nmm", "share_of_atoms": 0.625, "formation_energy_eV_per_atom": -0.501, "structure_is_from": "the Materials Project"}, {"formula": "La3Pt4Sn6", "space_group": "P2_1/m", "share_of_atoms": 0.325, "formation_energy_eV_per_atom": -0.992, "structure_is_by_analogy": true}, {"formula": "Cu", "share_of_atoms": 0.05}], "energy_above_that_mixture_meV_per_atom": 32}, "notes_on_the_results": {"notes": ["No lower state came from starting with parallel spins."]}, "run_times": {"relaxation_and_ground_state": ["The learned potential PET-MAD, first guess at the structure, which DFT may not use (10 atoms): 10 s on 4 vCPUs (AMD EPYC).", "r²SCAN single point, 5 runs (10 atoms): from 16 s (144 k-points, light settings) to 29 s (384 k-points) on 4 vCPUs (AMD EPYC), summing to 1.9 min.", "r²SCAN relaxation (10 atoms, 192 k-points, 5 steps): 14 s on 16 vCPUs (AMD EPYC).", "r²SCAN single point with band energies (10 atoms, 196 k-points, bands at 121 k-points): 18 s on 16 vCPUs (AMD EPYC).", "r²SCAN single point with density of states (10 atoms, 147 k-points, 1,176-point k-mesh for the density of states): 17 s on 16 vCPUs (AMD EPYC).", "r²SCAN+SOC single point with density of states (10 atoms, 147 k-points, 1,176-point k-mesh for the density of states): 46 s on 16 vCPUs (AMD EPYC).", "Together these used 33 vCPU-minutes."]}}